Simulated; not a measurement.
{"formula": "MgMn4O4F6", "space_group": "P1", "property": "effective masses", "method": {"name": "r²SCAN+U without spin–orbit coupling or phonons, as the bare bands' conductivity masses, averaged over each edge's carriers at 300 K", "program": "The DFT code and BoltzTraP2 26.3.1"}, "notes": ["A carrier's mass is the harmonic mean over directions.", "The distance to the next band is the least at one k-point, among the states within 0.1 eV of the edge.", "A density-of-states mass is that of one band with both spins which would hold as many carriers.", "The moments are held in their order, which a real crystal may have lost at 300 K. Another order, even of nearly the same energy, can halve or double a heavy mass.", "Values are capped at 50 mₑ. A heavier mass is only rough, and the interpolation's noise can make it far too light.", "These masses can depend strongly on the U, and with the same U two codes differed by a quarter in one of our tests. Real carriers in such a crystal may hop as small polarons, which are left out.", "Coordinates of k are in the reciprocal axes of the conventional cell.", "The remaining notes are on the crystal's structure and ground state.", "In our tests on five chlorides and bromides, the gap in r²SCAN with a U was up to 1.5 eV too narrow. We have tested no fluoride, whose gap may be several eV too narrow.", "r²SCAN+U can choose the wrong magnetic order, or give one to a crystal that really has none."], "caution": "Some of these results are doubtful; see the notes after them.", "values": {"electron_mass_mₑ": 4.0, "electron_masses_by_direction_mₑ": {"at 2° from c": 1.4, "at 2° from a": 24, "normal to the ac plane": "over 50"}, "electron_density_of_states_mass_mₑ": 8.0, "effective_density_of_conduction_states_at_300_K_per_cm3": 5.7e+20, "conduction_bottom_at": "zone-boundary point k = (0.5, 0, 0)", "distance_to_the_next_conduction_band_of_its_spin_eV": 0.65, "distance_to_the_conduction_bottom_of_the_other_spin_eV": 0.02, "hole_mass_mₑ": 15, "hole_masses_by_direction_mₑ": {"at 19° from a": 10, "at 19° from the normal to the ab plane": 17, "at 21° from the normal to the ac plane": 27}, "hole_density_of_states_mass_mₑ": 14, "effective_density_of_valence_states_at_300_K_per_cm3": 1.4e+21, "valence_top_at": "zone-boundary point k = (0, 0.5, 0.5)", "distance_to_the_next_valence_band_of_its_spin_eV": 0.04, "distance_to_the_valence_top_of_the_other_spin_eV": 0.02}, "structure": {"cell": {"a": 4.977, "b": 5.905, "c": 6.784, "alpha": 72.93, "beta": 89.76, "gamma": 65.77}, "sites": [["Mg", "1a", 0, 0, 0], ["Mn", "1a", 0.2578, 0.4744, 0.9819], ["Mn", "1a", 0.3041, 0.4803, 0.4841], ["Mn", "1a", 0.6622, 0.6992, 0.2426], ["Mn", "1a", 0.6842, 0.7319, 0.7242], ["O", "1a", 0.0923, 0.5078, 0.7215], ["O", "1a", 0.4051, 0.5473, 0.2059], ["O", "1a", 0.5215, 0.6772, 0.5013], ["O", "1a", 0.8516, 0.7154, 0.9873], ["F", "1a", 0.0512, 0.3588, 0.3924], ["F", "1a", 0.2827, 0.8577, 0.8132], ["F", "1a", 0.2929, 0.0941, 0.0959], ["F", "1a", 0.622, 0.1072, 0.6168], ["F", "1a", 0.6622, 0.3347, 0.9146], ["F", "1a", 0.8779, 0.8903, 0.2832]], "relaxed_in": "r²SCAN+U (U = 1.7 eV on Mn)", "starting_structure": "a calculated one from the Materials Project"}, "ground_state": {"method": "r²SCAN+U", "program": "dft", "energy_above_hull_meV_per_atom": 75, "magnetic_order": "ferrimagnetic"}, "notes_on_the_results": {"notes": ["Electrons, whose edge lies at the zone-boundary point k = (0.5, 0, 0): 1.41 mₑ at 2° from c, 24.3 at 2° from a and 680 normal to the ac plane, with a harmonic mean of 3.99. Their density-of-states mass, that of one band with both spins which would hold as many carriers as all their valleys do, is 8.03 mₑ. At the edge's own wavevector, the next band of its spin lies 1.09 eV higher. Among the states within 0.1 eV of the edge, that vertical distance falls to about 0.65 eV. The other spin's edge lies about 0.02 eV higher.", "HSE06 puts the valence top at zone-boundary point k = (0.5, 0.5, 0.5), so the holes' masses may differ from these.", "The gap of these bands, 1.87 eV, is well under HSE06's, 3.49, but HSE06 can overstate the gaps of such compounds, so either may be the nearer.", "The remaining notes are on the crystal's structure and ground state.", "Learned potentials relaxed some other structures of this formula and put them higher, and DFT didn't calculate them, so one may still be lower.", "Its opposed Mn moments are equal, as in an antiferromagnet, and it counts as ferrimagnetic only because no symmetry relates their sites."], "on_the_method": {"known_error": "We have no test on magnets or on bands as narrow as its electrons' and holes', whose masses depend strongly on the functional and the U, and whose real carriers often hop as small polarons."}}, "run_times": {"this_property": ["r²SCAN+U single point with band energies, 5 runs (15 atoms, 280 k-points, spin-polarised): from 52 s (bands at 148 k-points) to 86 s (bands at 320 k-points) on 16 vCPUs (AMD EPYC), summing to 5.3 min.", "BoltzTraP2, band interpolation and Boltzmann transport (15 atoms, 8 bands, 673 irreducible k-points): 15 s on 4 vCPUs (AMD EPYC).", "Together these used 87 vCPU-minutes."]}}